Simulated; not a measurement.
{"property": "hyperfine couplings of a paramagnetic defect, as ESR and ENDOR would see them", "host": "Hf₀.₅Zr₀.₅O₂ in hafnia's polar orthorhombic form, with Hf and Zr in alternate (001) planes", "formula": "HfZrO4", "defect": "Al on a site of Hf next to N on a site of O", "symbol": "Al_Hf–N_O", "charge": 3, "spin_S": "1/2", "lies_on": "site 2 of O's 4 kinds (2 Hf and 1 Zr at a mean 2.11 Å in the crystal)", "method": "Every coupling is calculated by DFT, and not measured, in the plane-wave PAW program VASP 6.6.1 (a patched build), with the tensors as in Szász, Hornos, Marsman and Gali (Phys. Rev. B 88, 075202). Each is under its method's name: the screened hybrid HSE06; DD-PBE0, an unscreened hybrid with a share of 1/ε∞ = 0.205 of exact exchange (with ε∞ from r²SCAN in our DFT code); the meta-GGA r²SCAN; or the GGA PBEsol. With less exact exchange a trapped carrier tends to spread further. The cell has 144 sites, on r²SCAN's lattice from our DFT code, with the Γ point alone, a cutoff of 400 eV and the PAW files Al_GW, Hf_sv, N, O and Zr_sv_GW. The starting structure and the spin came from an earlier search over sites, shapes and spins, in r²SCAN and HSE06 in our DFT code. HSE06 relaxed it at that spin, aiming at forces under 0.05 eV/Å. Each method was then made self-consistent at that one structure and spin, from HSE06's orbitals. The contact term includes VASP's perturbative term for the core's polarisation at N and O, which VASP finds with a GGA's potential in every method. It leaves out the frozen core's polarisation at Al, Hf and Zr. No quadrupole coupling is given for Hf, as the field gradient there depends too much on the PAW file or on spin–orbit coupling. The calculation is scalar-relativistic, with no spin–orbit coupling, and so has no g shift and no orbital term. It has no vibrations either. Nuclear spins, moments and abundances are from EasySpin's table, after Stone (IAEA INDC(NDS)-0658 and 0650).", "lab_check": "For nuclei other than transition-metal guests' own, the method passed its check against 73 measured couplings of 45 centres: HSE06's median error in a coupling's size was 7%, with 65 within 30%. DD-PBE0's was 7%, r²SCAN's 10% and PBEsol's 19%. HSE06's median error in 16 measured quadrupole couplings' sizes was 8%, and 58 of 71 centres had the point group of their source's model. Signs weren't checked, and many of the measured values were read from abstracts or from others' tables. Another 8 measured centres have no finished calculation.", "known_error": "In tests in HSE06 on a few centres, the largest coupling of the atom with the most spin changed by up to 7% in a cell twice as large (5 centres, in SiC, AlN, Si₃N₄ and HfO₂), by up to 3% with a higher cutoff and finer grids (9 centres), and by under 1% when relaxed further (10). In the first two of those tests, weaker couplings changed by up to 11% and 6%. All of those were at the Γ point. For five more centres in smaller cells of InGaZnO₄, In₂O₃ and ZnO, three of them at a mean-value point, the higher cutoff and finer grids changed none by over 4%. In narrower gaps the spin reaches further, and the errors are larger: for Se⁺ in Si, in PBEsol, 512 sites on a mesh changed the nearest Si's coupling by about 20%, and a weaker one by over a factor of two. Each PAW file was tested on a few small radicals or free ions, against all-electron X2C in PySCF in the same functional, with the coupling's operator by our own code. Each isotope below has VASP's error in a for the worst test with s-like spin, and for the worst with pure p or d spin, whose a comes from polarisation alone, where there was such a test. Those errors are percentages of the all-electron HSE06 value, and a positive one lies on the side away from zero. With p or d spin, much of r²SCAN's and PBEsol's difference from HSE06 in a is this error in the core's treatment, so b and the atoms' spins compare the functionals more fairly. The field gradients weren't tested in that way. Quadrupole couplings of B, Zn, Ga, Ge and In may be somewhat off. Searching 61 defects again, with three times the random moves, found a lower state at 7 of their 183 stable charges (4%).", "definitions": "Couplings are for H = S·A·I, with the state's whole spin S, and include the sign of the isotope's magnetic moment. The isotropic part a is the contact term. The axial part b is half of the dipolar principal value of largest size, so an axial tensor has a + 2b along its axis and a − b across it. At g = 2, 28.0 MHz splits a line by 1 mT. Vzz is the electric field gradient's principal value of largest size, and η is |Vxx − Vyy|/|Vzz|. In the methods other than HSE06, b and Vzz are from the principal values whose axes lie nearest to HSE06's. An atom's spin is the net spin, in electrons, of all the space that is nearer to it than to any other atom, so a vacancy's is shared among its neighbours. The parts by angular momentum are those within its PAW sphere, which misses much of a diffuse orbital and can take in some of a neighbour's. Places are in Å from the defect's middle. They and the axes are in the Cartesian frame of the primitive cell below. A small v is a vacancy.", "notes": ["The quadrupole coupling of Al may be somewhat too small, through its PAW file.", "A small a of Zr is rough, and wasn't used in finding the point group. The couplings were calculated with VASP's fine grid doubled. "], "structure_in_HSE06": {"in_words": "One N lies between the sites, with 2 O at 1.32 to 1.34 Å and 1 Al at 1.94 Å. One Al lies 0.98 Å from a 7-fold site of Hf, with 4 O at 1.79 to 1.89 Å, 1 N at 1.94 Å, 1 Hf at 2.91 Å and 1 Zr at 2.93 Å. A 3-fold site of O is empty, 1.84 Å from the N and 2.85 Å from the Al. Those two atoms are 1.94 Å apart.", "atoms_as_element_x_y_z_spin": ["N 0.66 0.33 0.39 0.58", "Al 0.05 -1.50 0.14 0.02", "O 1.75 0.61 -0.31 0.22", "O 0.81 0.61 1.69 0.12", "O -1.17 -1.61 1.45 0.00", "O 1.27 -1.92 -1.12 0.00", "O -1.37 -1.53 -1.06 0.00", "O 1.38 -1.96 1.41 0.01", "O -1.36 3.19 -1.05 0.00", "Hf -2.61 2.23 0.30 0.00", "Zr -0.07 2.25 -2.52 0.00", "O -0.61 -3.75 -0.41 0.00", "O -3.22 0.51 -0.54 0.00", "O -1.83 1.15 1.91 0.00", "O -1.84 1.17 -3.07 0.00", "O 1.25 3.12 -1.08 0.00", "Hf -2.50 -2.90 0.21 0.00", "Zr -0.14 -2.91 -2.42 0.00", "O 0.73 0.46 -3.02 0.00"]}, "spin_on_all_atoms_by_element": {"HSE06": {"Al": 0.02, "Hf": 0.0, "N": 0.58, "O": 0.39, "Zr": 0.02}, "DD-PBE0": {"Al": 0.02, "Hf": 0.0, "N": 0.57, "O": 0.39, "Zr": 0.02}, "r²SCAN": {"Al": 0.01, "Hf": 0.0, "N": 0.56, "O": 0.4, "Zr": 0.02}, "PBEsol": {"Al": 0.02, "Hf": 0.01, "N": 0.52, "O": 0.43, "Zr": 0.03}}, "isotopes": {"¹⁴N": {"I": "1", "γ/2π_MHz/T": 3.078, "Q_barn": 0.02044, "natural_abundance_percent": 99.632, "tests_on_radicals": {"with s-like spin": {"all_electron_a_in_HSE06_MHz": 127, "VASP's_error_percent": {"HSE06": 2, "r²SCAN": 13, "PBEsol": 5}}, "with pure p spin": {"all_electron_a_in_HSE06_MHz": 26.2, "VASP's_error_percent": {"HSE06": 6, "r²SCAN": 67, "PBEsol": 22}}, "VASP's_error_in_b_in_HSE06_percent": 3}}, "²⁷Al": {"I": "5/2", "γ/2π_MHz/T": 11.103, "Q_barn": 0.1466, "natural_abundance_percent": 100.0, "tests_on_radicals": {"with s-like spin": {"all_electron_a_in_HSE06_MHz": 640, "VASP's_error_percent": {"HSE06": -1, "r²SCAN": -5, "PBEsol": 0}}, "with pure p spin": {"all_electron_a_in_HSE06_MHz": -118, "VASP's_error_percent": {"HSE06": 4, "r²SCAN": 11, "PBEsol": -4}}, "VASP's_error_in_b_in_HSE06_percent": 0}}, "¹⁷O": {"I": "5/2", "γ/2π_MHz/T": -5.774, "Q_barn": -0.0256, "natural_abundance_percent": 0.038, "tests_on_radicals": {"with s-like spin": {"all_electron_a_in_HSE06_MHz": -275, "VASP's_error_percent": {"HSE06": 3, "r²SCAN": 15, "PBEsol": 6}}, "with pure p spin": {"all_electron_a_in_HSE06_MHz": -58.8, "VASP's_error_percent": {"HSE06": 5, "r²SCAN": 69, "PBEsol": 19}}, "VASP's_error_in_b_in_HSE06_percent": 2}}, "⁹¹Zr": {"I": "5/2", "γ/2π_MHz/T": -3.975, "Q_barn": -0.176, "natural_abundance_percent": 11.22, "tests_on_radicals": {"with pure d spin": {"all_electron_a_in_HSE06_MHz": 241, "VASP's_error_percent": {"HSE06": 16, "r²SCAN": 58}}, "with s-like spin": {"all_electron_a_in_HSE06_MHz": -255, "VASP's_error_percent": {"HSE06": -12, "r²SCAN": -9, "PBEsol": -10}}, "VASP's_error_in_b_in_HSE06_percent": 0}}, "¹⁷⁷Hf": {"I": "7/2", "γ/2π_MHz/T": 1.728, "Q_barn": 3.37, "natural_abundance_percent": 18.6, "tests_on_radicals": {"with pure d spin": "none", "with s-like spin": {"all_electron_a_in_HSE06_MHz": 511, "VASP's_error_percent": {"HSE06": 10, "r²SCAN": 10, "PBEsol": 12}}, "VASP's_error_in_b_in_HSE06_percent": -7}}}, "about_the_shells": "No symmetry was imposed on the runs. The approximate point group has those of the crystal's operations that keep the nearby atoms within 0.07 Å (0.2 Å in a flexible network, if its bonds match), and the main spins and their couplings within 15%, in HSE06 or on a mesh if one was run. Spins and tensors are averaged over it, since the supercell and its k-point often have less symmetry than the defect. Where they split like nuclei by more than that, the group found is too low. A shell is the nuclei of one element that lie about as far from the defect's middle and whose principal values match within about 5% of the largest, by symmetry or by chance. Its values are their mean, and its place, neighbours and axis are those of one of them. Only the defect's own atoms, those with the most spin and the most strongly coupled are given, and none that lies nearly as close to the defect's image in the next cell. The values are for one frozen structure, whose spin can be gathered on fewer atoms than ESR finds. A real centre that hops or tunnels between like distortions shows their average, and one on another of the host's sites may differ.", "approximate_point_group": "C1", "shells": [{"nucleus": "¹⁴N", "count": 1, "role": "the defect's own and the one with the most spin in HSE06", "place_Å": "0.66 0.33 0.39", "neighbours": "2 O at 1.32 to 1.34 Å and 1 Al at 1.94 Å", "spin_on_each_atom": {"HSE06": 0.578, "DD-PBE0": 0.568, "r²SCAN": 0.56, "PBEsol": 0.516}, "spin_in_its_sphere_in_HSE06": {"s": 0.022, "p": 0.412}, "isotropic_a_MHz": {"HSE06": 44.0, "DD-PBE0": 40.7, "r²SCAN": 54.9, "PBEsol": 27.0}, "core's_part_of_a_in_HSE06_MHz": -34.4, "axial_b_MHz": {"HSE06": 35.3, "DD-PBE0": 34.7, "r²SCAN": 35.0, "PBEsol": 30.7}, "principal_values_in_HSE06_MHz": [115, 9.38, 8.11], "axis_of_b_in_HSE06": "-0.47 0.86 -0.22", "quadrupole_coupling_eQVzz/h_MHz": {"HSE06": 4.8, "DD-PBE0": 4.8, "r²SCAN": 4.86, "PBEsol": 4.74}, "η_in_HSE06": 0.47}, {"nucleus": "²⁷Al", "count": 1, "role": "the defect's own", "place_Å": "0.05 -1.50 0.14", "from_the_nearest_atom_with_the_most_spin_Å": 1.94, "neighbours": "4 O at 1.79 to 1.89 Å, 1 N at 1.94 Å, 1 Hf at 2.91 Å and 1 Zr at 2.93 Å", "spin_on_each_atom": {"HSE06": 0.017, "DD-PBE0": 0.017, "r²SCAN": 0.015, "PBEsol": 0.018}, "spin_in_its_sphere_in_HSE06": {"s": 0.004, "p": 0.008, "d": 0.005}, "isotropic_a_MHz": {"HSE06": 32.7, "DD-PBE0": 33.9, "r²SCAN": 31.0, "PBEsol": 39.1}, "axial_b_MHz": {"HSE06": 5.18, "DD-PBE0": 5.2, "r²SCAN": 4.9, "PBEsol": 5.1}, "principal_values_in_HSE06_MHz": [43.0, 27.8, 27.2], "axis_of_b_in_HSE06": "0.45 0.88 0.17", "quadrupole_coupling_eQVzz/h_MHz": {"HSE06": 12.9, "DD-PBE0": 12.9, "r²SCAN": 12.4, "PBEsol": 12.3}, "η_in_HSE06": 0.76}, {"nucleus": "¹⁷O", "count": 1, "place_Å": "1.75 0.61 -0.31", "from_the_nearest_atom_with_the_most_spin_Å": 1.32, "neighbours": "1 N at 1.32 Å, 1 Hf at 2.16 Å and 1 Zr at 2.54 Å", "spin_on_each_atom": {"HSE06": 0.225, "DD-PBE0": 0.226, "r²SCAN": 0.224, "PBEsol": 0.232}, "spin_in_its_sphere_in_HSE06": {"s": 0.004, "p": 0.179}, "isotropic_a_MHz": {"HSE06": -23.8, "DD-PBE0": -21.2, "r²SCAN": -33.5, "PBEsol": -10.3}, "core's_part_of_a_in_HSE06_MHz": 32.7, "axial_b_MHz": {"HSE06": -41.1, "DD-PBE0": -41.0, "r²SCAN": -40.5, "PBEsol": -39.6}, "principal_values_in_HSE06_MHz": [-106, 18.3, 16.1], "axis_of_b_in_HSE06": "-0.50 0.81 -0.29", "quadrupole_coupling_eQVzz/h_MHz": {"HSE06": -11.6, "DD-PBE0": -11.5, "r²SCAN": -11.5, "PBEsol": -10.8}, "η_in_HSE06": 0.32}, {"nucleus": "¹⁷O", "count": 1, "place_Å": "0.81 0.61 1.69", "from_the_nearest_atom_with_the_most_spin_Å": 1.34, "neighbours": "1 N at 1.34 Å and 2 Zr at 2.22 to 2.32 Å", "spin_on_each_atom": {"HSE06": 0.121, "DD-PBE0": 0.123, "r²SCAN": 0.126, "PBEsol": 0.133}, "spin_in_its_sphere_in_HSE06": {"s": 0.002, "p": 0.088}, "isotropic_a_MHz": {"HSE06": -12.5, "DD-PBE0": -11.4, "r²SCAN": -20.2, "PBEsol": -6.17}, "core's_part_of_a_in_HSE06_MHz": 16.3, "axial_b_MHz": {"HSE06": -22.6, "DD-PBE0": -22.7, "r²SCAN": -23.2, "PBEsol": -22.6}, "principal_values_in_HSE06_MHz": [-57.7, 11.0, 9.11], "axis_of_b_in_HSE06": "-0.35 0.88 -0.32", "quadrupole_coupling_eQVzz/h_MHz": {"HSE06": -13.0, "DD-PBE0": -12.9, "r²SCAN": -12.8, "PBEsol": -12.0}, "η_in_HSE06": 0.53}, {"nucleus": "⁹¹Zr", "count": 1, "place_Å": "2.53 -0.56 2.70", "from_the_nearest_atom_with_the_most_spin_Å": 3.11, "neighbours": "7 O at 2.05 to 2.32 Å", "spin_on_each_atom": {"HSE06": 0.011, "DD-PBE0": 0.011, "r²SCAN": 0.012, "PBEsol": 0.014}, "spin_in_its_sphere_in_HSE06": {"s": 0.003, "p": 0.002, "d": 0.005}, "isotropic_a_MHz": {"HSE06": -13.8, "DD-PBE0": -13.8, "r²SCAN": -13.8, "PBEsol": -14.6}, "axial_b_MHz": {"HSE06": -3.13, "DD-PBE0": -3.21, "r²SCAN": -3.3, "PBEsol": -3.7}, "principal_values_in_HSE06_MHz": [-20.0, -10.7, -10.5], "axis_of_b_in_HSE06": "0.75 -0.50 0.43", "quadrupole_coupling_eQVzz/h_MHz": {"HSE06": -24.3, "DD-PBE0": -24.3, "r²SCAN": -24.2, "PBEsol": -23.9}, "η_in_HSE06": 0.69}, {"nucleus": "⁹¹Zr", "count": 1, "place_Å": "-0.20 2.28 2.76", "from_the_nearest_atom_with_the_most_spin_Å": 3.19, "neighbours": "7 O at 2.09 to 2.28 Å", "spin_on_each_atom": {"HSE06": 0.005, "DD-PBE0": 0.006, "r²SCAN": 0.006, "PBEsol": 0.008}, "spin_in_its_sphere_in_HSE06": {"s": 0.002, "p": 0.001, "d": 0.004}, "isotropic_a_MHz": {"HSE06": -8.77, "DD-PBE0": -8.93, "r²SCAN": -8.83, "PBEsol": -11.5}, "axial_b_MHz": {"HSE06": -1.57, "DD-PBE0": -1.61, "r²SCAN": -1.59, "PBEsol": -1.88}, "principal_values_in_HSE06_MHz": [-11.9, -7.29, -7.12], "axis_of_b_in_HSE06": "-0.44 0.71 0.55", "quadrupole_coupling_eQVzz/h_MHz": {"HSE06": -30.6, "DD-PBE0": -30.7, "r²SCAN": -30.8, "PBEsol": -30.4}, "η_in_HSE06": 0.77}, {"nucleus": "¹⁷⁷Hf", "count": 1, "place_Å": "2.93 2.33 0.26", "from_the_nearest_atom_with_the_most_spin_Å": 3.03, "neighbours": "7 O at 2.08 to 2.28 Å", "spin_on_each_atom": {"HSE06": 0.002, "DD-PBE0": 0.002, "r²SCAN": 0.002, "PBEsol": 0.003}, "isotropic_a_MHz": {"HSE06": 4.13, "DD-PBE0": 4.51, "r²SCAN": 4.37, "PBEsol": 5.98}, "axial_b_MHz": {"HSE06": 0.68, "DD-PBE0": 0.72, "r²SCAN": 0.72, "PBEsol": 0.88}, "principal_values_in_HSE06_MHz": [5.5, 3.58, 3.32], "axis_of_b_in_HSE06": "0.60 0.61 0.52"}, {"nucleus": "¹⁷O", "count": 1, "place_Å": "1.37 -1.96 1.41", "from_the_nearest_atom_with_the_most_spin_Å": 2.61, "neighbours": "1 Al at 1.89 Å, 1 Hf at 2.15 Å and 2 Zr at 2.23 to 2.28 Å", "spin_on_each_atom": {"HSE06": 0.01, "DD-PBE0": 0.01, "r²SCAN": 0.011, "PBEsol": 0.012}, "spin_in_its_sphere_in_HSE06": {"p": 0.007}, "isotropic_a_MHz": {"HSE06": -0.82, "DD-PBE0": -0.75, "r²SCAN": -1.37, "PBEsol": -0.36}, "core's_part_of_a_in_HSE06_MHz": 1.27, "axial_b_MHz": {"HSE06": -1.97, "DD-PBE0": -1.97, "r²SCAN": -2.15, "PBEsol": -2.06}, "principal_values_in_HSE06_MHz": [-4.75, 1.26, 1.03], "axis_of_b_in_HSE06": "-0.31 0.69 -0.65", "quadrupole_coupling_eQVzz/h_MHz": {"HSE06": -1.85, "DD-PBE0": -1.84, "r²SCAN": -1.81, "PBEsol": -1.75}, "η_in_HSE06": 0.54}], "agreement_between_methods": {"about": "Each is against HSE06. The overlap is 1 − Σ|s − s′|/Σ(|s| + |s′|) over all atoms, and is 1 where their spins are the same. The counts and the mean are over the shells above that have a principal value of 5 MHz or more in HSE06, and the mean is of the changes' sizes, in the principal value whose axis lies nearest to that of HSE06's largest. DD-PBE0 has nearly HSE06's share of exact exchange in this host, so their agreement is little test.", "DD-PBE0": {"overlap_of_the_atoms'_spins": 0.99, "shells_with_the_same_sign_of_a": "7 of 7", "same_strongest_shell": true, "mean_change_in_the_largest_principal_value_percent": 3}, "r²SCAN": {"overlap_of_the_atoms'_spins": 0.98, "shells_with_the_same_sign_of_a": "7 of 7", "same_strongest_shell": true, "mean_change_in_the_largest_principal_value_percent": 7}, "PBEsol": {"overlap_of_the_atoms'_spins": 0.94, "shells_with_the_same_sign_of_a": "7 of 7", "same_strongest_shell": false, "mean_change_in_the_largest_principal_value_percent": 20}}, "host_crystal": {"space_group": "Pc", "primitive_cell_Å": ["0.0000 5.0511 0.0000", "-0.0077 0.0000 5.0781", "5.2654 0.0000 -0.0080"], "supercell_matrix": [[-2, 1, -1], [1, -2, -1], [-1, -2, 1]], "nearest_image_Å": 12.5}, "run_times": ["a rough start in PBEsol or PBEsol+U, an HSE06 relaxation, and the couplings in HSE06 and then in the three other methods, in VASP (144 atoms): 16,751 s on 16 vCPUs (AMD EPYC)."]}